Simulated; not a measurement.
{"property": "hyperfine couplings of a paramagnetic defect, as ESR and ENDOR would see them", "host": "diamond", "formula": "C", "defect": "Fe on a site of C", "symbol": "Fe_C", "charge": -1, "spin_S": "1/2", "method": "Every coupling is calculated by DFT, and not measured, in the plane-wave PAW program VASP 6.6.1 (a patched build), with the tensors as in Szász, Hornos, Marsman and Gali (Phys. Rev. B 88, 075202). Each is under its method's name: the screened hybrid HSE06; DD-PBE0, an unscreened hybrid with a share of 1/ε∞ = 0.173 of exact exchange (with ε∞ from r²SCAN in our DFT code); the meta-GGA r²SCAN; or the GGA PBEsol. With less exact exchange a trapped carrier tends to spread further. The cell has 216 sites, on r²SCAN's lattice from our DFT code, with the Γ point alone, a cutoff of 400 eV and the PAW files C and Fe_pv. The starting structure and the spin came from an earlier search over sites, shapes and spins, in r²SCAN and HSE06 in our DFT code. HSE06 relaxed it at that spin, aiming at forces under 0.05 eV/Å. Each method was then made self-consistent at that one structure and spin, from HSE06's orbitals. The contact term includes VASP's perturbative term for the core's polarisation at C and Fe, which VASP finds with a GGA's potential in every method. The calculation is scalar-relativistic, with no spin–orbit coupling, and so has no g shift and no orbital term. It has no vibrations either. Nuclear spins, moments and abundances are from EasySpin's table, after Stone (IAEA INDC(NDS)-0658 and 0650).", "lab_check": "For transition-metal guests' own nuclei, the method missed its check against 28 measured couplings: HSE06's median error in a coupling's size was 39%, with 8 within 30%. DD-PBE0's was 39%, r²SCAN's 51% and PBEsol's 48%. Even the 16 d³ and d⁵ ions of V to Fe, which have little orbital moment, were all too small in size in HSE06, by 30 to 57%. The 5 d⁷ and d⁸ ions of Co, Ni and Cu, whose orbital term is left out, were all too large, by 15 to 216%. For nuclei other than transition-metal guests' own, the method passed its check against 73 measured couplings of 45 centres: HSE06's median error in a coupling's size was 7%, with 65 within 30%. DD-PBE0's was 7%, r²SCAN's 10% and PBEsol's 19%. HSE06's median error in 16 measured quadrupole couplings' sizes was 8%, and 58 of 71 centres had the point group of their source's model. Signs weren't checked, and many of the measured values were read from abstracts or from others' tables. Another 8 measured centres have no finished calculation.", "known_error": "In tests in HSE06 on a few centres, the largest coupling of the atom with the most spin changed by up to 7% in a cell twice as large (5 centres, in SiC, AlN, Si₃N₄ and HfO₂), by up to 3% with a higher cutoff and finer grids (9 centres), and by under 1% when relaxed further (10). In the first two of those tests, weaker couplings changed by up to 11% and 6%. All of those were at the Γ point. For five more centres in smaller cells of InGaZnO₄, In₂O₃ and ZnO, three of them at a mean-value point, the higher cutoff and finer grids changed none by over 4%. In narrower gaps the spin reaches further, and the errors are larger: for Se⁺ in Si, in PBEsol, 512 sites on a mesh changed the nearest Si's coupling by about 20%, and a weaker one by over a factor of two. Each PAW file was tested on a few small radicals or free ions, against all-electron X2C in PySCF in the same functional, with the coupling's operator by our own code. Each isotope below has VASP's error in a for the worst test with s-like spin, and for the worst with pure p or d spin, whose a comes from polarisation alone, where there was such a test. Those errors are percentages of the all-electron HSE06 value, and a positive one lies on the side away from zero. With p or d spin, much of r²SCAN's and PBEsol's difference from HSE06 in a is this error in the core's treatment, so b and the atoms' spins compare the functionals more fairly. The field gradients weren't tested in that way. Quadrupole couplings of B, Zn, Ga, Ge and In may be somewhat off. Searching 47 defects again, with three times the random moves, found a state that was over 0.1 eV lower at 5 of their 154 stable charges (3%), all in oxides.", "definitions": "Couplings are for H = S·A·I, with the state's whole spin S, and include the sign of the isotope's magnetic moment. The isotropic part a is the contact term. The axial part b is half of the dipolar principal value of largest size, so an axial tensor has a + 2b along its axis and a − b across it. At g = 2, 28.0 MHz splits a line by 1 mT. Vzz is the electric field gradient's principal value of largest size, and η is |Vxx − Vyy|/|Vzz|. In the methods other than HSE06, b and Vzz are from the principal values whose axes lie nearest to HSE06's. An atom's spin is the net spin, in electrons, of all the space that is nearer to it than to any other atom, so a vacancy's is shared among its neighbours. The parts by angular momentum are those within its PAW sphere, which misses much of a diffuse orbital and can take in some of a neighbour's. Places are in Å from the defect's middle. They and the axes are in the Cartesian frame of the primitive cell below. A small v is a vacancy.", "notes": ["Spin lies in the d shell of Fe. Except in high-spin d⁵ and octahedral d³, the missing orbital term can change its couplings by up to a factor of three, or even their sign."], "structure_in_HSE06": {"in_words": "One Fe lies on a 4-fold site of C, with 4 C at 1.75 Å.", "atoms_as_element_x_y_z_spin": ["Fe 0.00 0.00 0.00 0.69", "C -1.06 1.06 -0.91 0.00", "C 1.02 -1.01 -1.00 0.12", "C -1.05 -0.91 1.06 0.00", "C 0.91 1.05 1.06 0.00"]}, "spin_on_all_atoms_by_element": {"HSE06": {"C": 0.31, "Fe": 0.69}, "DD-PBE0": {"C": 0.35, "Fe": 0.65}, "r²SCAN": {"C": 0.41, "Fe": 0.59}, "PBEsol": {"C": 0.48, "Fe": 0.52}}, "isotopes": {"⁵⁷Fe": {"I": "1/2", "γ/2π_MHz/T": 1.379, "natural_abundance_percent": 2.119, "tests_on_radicals": {"with pure d spin": {"all_electron_a_in_HSE06_MHz": -40.0, "VASP's_error_percent": {"HSE06": -3, "r²SCAN": 23, "PBEsol": 2}}}}, "¹³C": {"I": "1/2", "γ/2π_MHz/T": 10.708, "natural_abundance_percent": 1.07, "tests_on_radicals": {"with s-like spin": {"all_electron_a_in_HSE06_MHz": 288, "VASP's_error_percent": {"HSE06": 1, "r²SCAN": 9, "PBEsol": 5}}, "with pure p spin": {"all_electron_a_in_HSE06_MHz": 83.2, "VASP's_error_percent": {"HSE06": 5, "r²SCAN": 40, "PBEsol": 19}}, "VASP's_error_in_b_in_HSE06_percent": 3}}}, "about_the_shells": "No symmetry was imposed on the runs. The approximate point group has those of the crystal's operations that keep the nearby atoms within 0.07 Å (0.2 Å in a flexible network, if its bonds match), and the main spins and their couplings within 15%, in HSE06 or on a mesh if one was run. Spins and tensors are averaged over it, since the supercell and its k-point often have less symmetry than the defect. Where they split like nuclei by more than that, the group found is too low. A shell is the nuclei of one element that lie about as far from the defect's middle and whose principal values match within about 5% of the largest, by symmetry or by chance. Its values are their mean, and its place, neighbours and axis are those of one of them. Only the defect's own atoms, those with the most spin and the most strongly coupled are given, and none that lies nearly as close to the defect's image in the next cell. The values are for one frozen structure, whose spin can be gathered on fewer atoms than ESR finds. A real centre that hops or tunnels between like distortions shows their average, and one on another of the host's sites may differ.", "approximate_point_group": "C3v", "shells": [{"nucleus": "⁵⁷Fe", "count": 1, "role": "the defect's own and the one with the most spin in HSE06", "place_Å": "0.00 0.00 0.00", "neighbours": "4 C at 1.75 Å", "spin_on_each_atom": {"HSE06": 0.691, "DD-PBE0": 0.645, "r²SCAN": 0.595, "PBEsol": 0.523}, "spin_in_its_sphere_in_HSE06": {"s": 0.006, "p": 0.077, "d": 0.588}, "isotropic_a_MHz": {"HSE06": -0.4, "DD-PBE0": 0.04, "r²SCAN": 1.32, "PBEsol": 1.92}, "core's_part_of_a_in_HSE06_MHz": -17.7, "axial_b_MHz": {"HSE06": 22.2, "DD-PBE0": 21.7, "r²SCAN": 19.4, "PBEsol": 19.8}, "principal_values_in_HSE06_MHz": [44.0, -22.6, -22.6], "axis_of_b_in_HSE06": "-0.58 0.58 0.58"}, {"nucleus": "¹³C", "count": 1, "place_Å": "1.02 -1.01 -1.00", "from_the_nearest_atom_with_the_most_spin_Å": 1.75, "neighbours": "3 C at 1.49 Å and 1 Fe at 1.75 Å", "spin_on_each_atom": {"HSE06": 0.124, "DD-PBE0": 0.133, "r²SCAN": 0.149, "PBEsol": 0.15}, "spin_in_its_sphere_in_HSE06": {"s": 0.002, "p": 0.078}, "isotropic_a_MHz": {"HSE06": -5.68, "DD-PBE0": -4.79}, "core's_part_of_a_in_HSE06_MHz": -19.4, "axial_b_MHz": {"HSE06": 17.1, "DD-PBE0": 18.0, "r²SCAN": 20.7, "PBEsol": 19.5}, "principal_values_in_HSE06_MHz": [28.5, -22.8, -22.8], "axis_of_b_in_HSE06": "-0.58 0.58 0.58"}, {"nucleus": "¹³C", "count": 3, "place_Å": "0.84 -2.65 -2.65", "from_the_nearest_atom_with_the_most_spin_Å": 3.84, "neighbours": "4 C at 1.52 to 1.55 Å", "spin_on_each_atom": {"HSE06": 0.015, "DD-PBE0": 0.016, "r²SCAN": 0.018, "PBEsol": 0.019}, "spin_in_its_sphere_in_HSE06": {"s": 0.003, "p": 0.008}, "isotropic_a_MHz": {"HSE06": 22.1, "DD-PBE0": 23.2, "r²SCAN": 27.3, "PBEsol": 27.0}, "core's_part_of_a_in_HSE06_MHz": -1.39, "axial_b_MHz": {"HSE06": 1.76, "DD-PBE0": 1.85, "r²SCAN": 2.06, "PBEsol": 2.09}, "principal_values_in_HSE06_MHz": [25.6, 20.4, 20.3], "axis_of_b_in_HSE06": "-0.56 0.59 0.59"}, {"nucleus": "¹³C", "count": 3, "place_Å": "-1.87 1.87 0.05", "from_the_nearest_atom_with_the_most_spin_Å": 2.64, "neighbours": "4 C at 1.49 to 1.55 Å", "spin_on_each_atom": {"HSE06": 0.019, "DD-PBE0": 0.019, "r²SCAN": 0.019, "PBEsol": 0.02}, "spin_in_its_sphere_in_HSE06": {"s": 0.002, "p": 0.007}, "isotropic_a_MHz": {"HSE06": 16.9, "DD-PBE0": 16.8, "r²SCAN": 17.6, "PBEsol": 16.5}, "core's_part_of_a_in_HSE06_MHz": -1.11, "axial_b_MHz": {"HSE06": 1.88, "DD-PBE0": 1.85, "r²SCAN": 1.86, "PBEsol": 1.72}, "principal_values_in_HSE06_MHz": [20.7, 15.3, 14.8], "axis_of_b_in_HSE06": "0.60 -0.60 -0.52"}, {"nucleus": "¹³C", "count": 3, "place_Å": "-1.06 1.06 -0.91", "from_the_nearest_atom_with_the_most_spin_Å": 1.75, "neighbours": "3 C at 1.49 to 1.52 Å and 1 Fe at 1.75 Å", "spin_on_each_atom": {"HSE06": -0.001, "DD-PBE0": 0.004, "r²SCAN": 0.009, "PBEsol": 0.016}, "spin_in_its_sphere_in_HSE06": {"s": -0.003, "p": -0.013}, "isotropic_a_MHz": {"HSE06": -16.8, "DD-PBE0": -13.8, "r²SCAN": -10.9, "PBEsol": -7.63}, "core's_part_of_a_in_HSE06_MHz": 2.4, "axial_b_MHz": {"HSE06": 0.84, "DD-PBE0": 1.12, "r²SCAN": 1.45, "PBEsol": 1.88}, "principal_values_in_HSE06_MHz": [-17.7, -17.6, -15.1], "axis_of_b_in_HSE06": "0.70 -0.70 -0.12"}, {"nucleus": "¹³C", "count": 3, "place_Å": "1.77 -1.77 0.03", "from_the_nearest_atom_with_the_most_spin_Å": 2.51, "neighbours": "4 C at 1.49 to 1.55 Å", "spin_on_each_atom": {"HSE06": 0.0, "DD-PBE0": 0.001, "r²SCAN": -0.001, "PBEsol": 0.006}, "spin_in_its_sphere_in_HSE06": {"s": -0.002, "p": -0.008}, "isotropic_a_MHz": {"HSE06": -12.9, "DD-PBE0": -12.1, "r²SCAN": -15.1, "PBEsol": -9.22}, "core's_part_of_a_in_HSE06_MHz": 1.65, "axial_b_MHz": {"HSE06": 0.55, "DD-PBE0": 0.55, "r²SCAN": 0.56, "PBEsol": 0.57}, "principal_values_in_HSE06_MHz": [-13.6, -13.2, -11.8], "axis_of_b_in_HSE06": "0.67 -0.67 -0.33"}, {"nucleus": "¹³C", "count": 3, "place_Å": "-2.75 2.75 -0.83", "from_the_nearest_atom_with_the_most_spin_Å": 3.97, "neighbours": "4 C at 1.52 to 1.55 Å", "spin_on_each_atom": {"HSE06": 0.007, "DD-PBE0": 0.008, "r²SCAN": 0.009, "PBEsol": 0.009}, "spin_in_its_sphere_in_HSE06": {"s": 0.001, "p": 0.004}, "isotropic_a_MHz": {"HSE06": 10.5, "DD-PBE0": 11.5, "r²SCAN": 14.4, "PBEsol": 15.2}, "core's_part_of_a_in_HSE06_MHz": -0.64, "axial_b_MHz": {"HSE06": 1.0, "DD-PBE0": 1.04, "r²SCAN": 1.17, "PBEsol": 1.1}, "principal_values_in_HSE06_MHz": [12.5, 9.54, 9.39], "axis_of_b_in_HSE06": "0.61 -0.61 0.49"}, {"nucleus": "¹³C", "count": 3, "place_Å": "-2.73 0.95 0.95", "from_the_nearest_atom_with_the_most_spin_Å": 3.04, "neighbours": "4 C at 1.54 to 1.55 Å", "spin_on_each_atom": {"HSE06": 0.002, "DD-PBE0": 0.002, "r²SCAN": 0.002, "PBEsol": 0.003}, "spin_in_its_sphere_in_HSE06": {"s": 0.001}, "isotropic_a_MHz": {"HSE06": 4.38, "DD-PBE0": 5.01, "r²SCAN": 5.83, "PBEsol": 7.08}, "core's_part_of_a_in_HSE06_MHz": 0.06, "axial_b_MHz": {"HSE06": 0.76, "DD-PBE0": 0.73, "r²SCAN": 0.71, "PBEsol": 0.64}, "principal_values_in_HSE06_MHz": [5.9, 3.79, 3.45], "axis_of_b_in_HSE06": "0.96 -0.19 -0.19"}], "agreement_between_methods": {"about": "Each is against HSE06. The overlap is 1 − Σ|s − s′|/Σ(|s| + |s′|) over all atoms, and is 1 where their spins are the same. The counts and the mean are over the shells above that have a principal value of 5 MHz or more in HSE06, and the mean is of the changes' sizes, in the principal value whose axis lies nearest to that of HSE06's largest.", "DD-PBE0": {"overlap_of_the_atoms'_spins": 0.96, "shells_with_the_same_sign_of_a": "7 of 8", "same_strongest_shell": true, "mean_change_in_the_largest_principal_value_percent": 7}, "r²SCAN": {"overlap_of_the_atoms'_spins": 0.91, "shells_with_the_same_sign_of_a": "6 of 8", "same_strongest_shell": false, "mean_change_in_the_largest_principal_value_percent": 26}, "PBEsol": {"overlap_of_the_atoms'_spins": 0.84, "shells_with_the_same_sign_of_a": "6 of 8", "same_strongest_shell": true, "mean_change_in_the_largest_principal_value_percent": 27}}, "host_crystal": {"space_group": "Fd-3m", "primitive_cell_Å": ["0.0000 1.7799 -1.7799", "-1.7799 -1.7799 0.0000", "0.0000 1.7799 1.7799"], "supercell_matrix": [[-3, 0, 3], [-3, 0, -3], [-3, -6, -3]], "nearest_image_Å": 10.7}, "run_times": ["a rough start in PBEsol or PBEsol+U, an HSE06 relaxation, and the couplings in HSE06 and then in the three other methods, in VASP (216 atoms): 4,136 s on 16 vCPUs (AMD EPYC)."]}